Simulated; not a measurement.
{"material": "amorphous SiO₂/largely crystalline HfO₂ with an oxide layer of 50% Ce and 50% Ga", "family": "dipole layers between amorphous silica and largely crystalline hafnia", "design": {"dopant": "Ce", "codopant": "Ga", "share": 50}, "added_cations_1e14_per_cm2": {"Ce": 3.63, "Ga": 3.63}, "method": "Learned potentials made this structure. NEP89 quenched the two films, and PET-MAD relaxed them, and then, with every mass set to 25 u, melted the middle of the stack at 5000 K, held it at 3200 K for 4.5 ps, cooled it to 1400 K in 9 ps and then to 100 K, and relaxed it. r²SCAN at 500 eV (PAW, Γ point, dipole correction) then relaxed it for up to 12 steps, towards 0.12 eV/Å. Atoms tagged 0 stayed where the potentials put them, and those tagged 2 moved as one body. The undoped stacks' and crystalline oxides' values were calculated beforehand in the DFT code, with the same PAW files. A threshold shift is the vacuum step of a blank, which is the same stack with a layer of HfO₂, less this stack's.", "check_against_measurements": "This method missed its check: for six elements, differences between mean shifts were 0.32 V off, where 0.25 was allowed and predicting no change gives 0.44. That supports a large change's direction, and not its size. The other quantities are unchecked. No measured shift was compared for Ce. No measured shift was compared for Ga.", "limits": "There is no silicon channel, gate metal or fixed charge, and the layer was put at the interface by hand. The potentials have no explicit long-range electrostatics. PET-MAD's energies favour large dipoles more than r²SCAN's do, so it probably exaggerates differences between layers. The slab's free faces can set its gap. The melt's height is fixed by an assumed volume for each oxide, which the added thickness mostly repeats.", "note": "This is one small glass. Its step scatters from glass to glass by 0.6 to 1.2 V, depending on the layer, so only the mean of many is a prediction. A state's shares are as the DFT code divides it among the atoms, and another division would give other shares.", "zero_of_the_shifts": "The blank only adds HfO₂ to HfO₂, which should shift nothing, yet its vacuum step lies 0.26 ± 0.05 V from that of the stack with no layer, for an unknown cause. So the zero of these shifts is unsure by about that much, and those from the blank were mostly more negative than the measured ones. This layer's mean shift is negative from the blank and positive from the stack with no layer, so the calculation doesn't show which way it moves a threshold.", "threshold_shift_of_all_cells_V": {"mean": -0.253, "standard_error": 0.059, "cells": 126, "mean_from_the_stack_with_no_layer": 0.024}, "r2SCAN": {"vacuum_step_hafnia_less_silica_eV": -1.831, "slab_gap_eV": 1.79, "highest_filled_state_shares": {"O": 0.93, "Si": 0.01, "Hf": 0.02, "Ce": 0.03, "Ga": 0.0}, "lowest_empty_state_shares": {"O": 0.05, "Si": 0.0, "Hf": 0.0, "Ce": 0.95, "Ga": 0.0}, "threshold_shift_V": 0.855, "largest_force_left_eV_per_angstrom": 0.089, "dopants": {"Ce": {"effective_coordination_number": 5.01, "oxygen_bond_angstrom": 2.23, "share_of_its_oxygens_on_Si": 0.43, "share_of_its_oxygens_on_Hf": 0.74}, "Ga": {"effective_coordination_number": 3.97, "oxygen_bond_angstrom": 1.862, "share_of_its_oxygens_on_Si": 0.5, "share_of_its_oxygens_on_Hf": 0.62}}, "Si_O_Si_bridges": 38, "oxygens_on_one_Si": 20, "O_O_bonds": 0}, "structure_from_the_learned_potentials": {"cell_angstrom": [10.5, 10.5, 29.0], "elements": "O O O O O O Si O Si Si Si O O O O O Si Si Si O O O O O O Si Si Si O O O Si O O O O Si O O O O Si O O O O Si Si O O Si Si O O Si O O O O O Si Si Si Si O O O Si O O O Si O O Hf O O Hf O Hf O O O Hf O Hf O O O O Hf O Hf Hf Hf Hf O O O O O O Hf O O O Hf O Hf O O O O Hf O O Hf Hf O O O Hf O O Hf O Hf O O O Hf Hf O O O Hf Hf O O O O Hf O O O Ce O O Ga O Ga O O Ce Ce Ce O Ga Ga O O O O O O O", "tags": "1011100110110100010100100110001000010111100100001000111100111110010101012111221222212211122121112112112221111211222212122112211221112212211122211111111111111111111111", "positions_angstrom": [[7.727, 2.465, 10.01], [5.072, 6.774, 6.545], [5.434, 3.928, 10.015], [7.615, 4.662, 11.362], [5.701, 3.367, 15.558], [7.881, 7.636, 6.208], [1.552, 8.604, 6.55], [6.719, 10.419, 13.415], [4.314, 5.142, 9.818], [4.148, 9.952, 6.382], [8.874, 7.822, 12.192], [5.046, 6.427, 10.434], [2.979, 3.093, 6.452], [0.049, 7.647, 16.3], [3.766, 5.393, 8.274], [9.77, 1.144, 8.639], [4.413, 2.364, 6.683], [5.25, 9.844, 13.7], [8.202, 1.289, 9.043], [2.996, 4.752, 10.685], [1.189, 4.68, 8.034], [5.832, 3.13, 6.375], [1.462, 0.395, 12.183], [2.469, 7.542, 7.414], [9.342, 5.638, 5.486], [0.042, 10.311, 11.607], [3.006, 0.852, 11.942], [9.357, 4.074, 5.933], [6.7, 7.83, 8.399], [0.802, 9.751, 7.414], [1.108, 6.616, 9.906], [0.252, 5.694, 8.895], [4.373, 0.968, 5.835], [9.897, 6.681, 7.894], [2.63, 5.498, 5.951], [9.824, 4.742, 9.865], [3.447, 0.871, 8.836], [7.675, 10.276, 9.456], [0.442, 9.961, 10.058], [0.633, 2.869, 14.476], [10.105, 8.887, 12.287], [7.42, 2.819, 6.655], [1.883, 1.278, 8.653], [3.56, 0.644, 10.43], [0.444, 3.66, 5.845], [4.423, 2.023, 8.272], [1.805, 4.212, 6.577], [0.62, 0.262, 8.653], [9.02, 10.086, 18.14], [3.784, 10.035, 7.975], [9.432, 7.019, 6.354], [6.34, 7.835, 6.822], [5.59, 9.159, 10.512], [10.015, 4.013, 12.434], [6.975, 8.824, 9.752], [9.636, 6.395, 11.863], [8.34, 2.939, 5.247], [7.462, 1.465, 7.588], [4.911, 6.24, 15.831], [3.007, 7.694, 12.06], [1.856, 2.665, 15.523], [9.195, 4.924, 11.333], [1.256, 8.067, 15.298], [3.541, 6.37, 7.0], [8.438, 3.956, 7.331], [7.926, 8.078, 10.886], [2.795, 9.296, 5.677], [6.696, 3.396, 10.864], [5.598, 9.187, 6.257], [8.232, 7.561, 13.661], [0.24, 7.899, 5.811], [9.748, 3.506, 13.965], [7.879, 3.047, 21.735], [2.818, 3.946, 15.572], [2.476, 6.281, 19.63], [6.05, 0.01, 18.098], [7.878, 10.048, 21.735], [4.04, 1.294, 22.232], [1.36, 1.394, 19.571], [1.375, 6.543, 23.327], [7.922, 1.296, 23.692], [10.407, 6.545, 21.933], [10.406, 3.044, 21.935], [10.373, 1.195, 18.24], [2.669, 4.793, 23.703], [1.375, 3.043, 23.328], [9.119, 2.748, 17.767], [2.926, 1.507, 15.002], [9.177, 1.332, 20.028], [7.922, 4.795, 23.69], [6.629, 3.042, 23.322], [3.75, 8.319, 20.015], [9.292, 4.794, 22.22], [2.64, 3.114, 19.615], [2.547, 10.389, 16.156], [7.717, 6.635, 19.609], [0.229, 1.293, 23.748], [3.798, 4.752, 20.216], [9.051, 8.34, 20.09], [5.482, 1.292, 23.753], [6.641, 1.449, 20.022], [6.359, 2.504, 12.195], [1.375, 10.042, 23.328], [0.228, 4.794, 23.749], [2.628, 6.546, 21.746], [2.829, 8.224, 15.941], [3.796, 6.971, 14.401], [9.164, 4.542, 15.075], [7.567, 10.13, 19.622], [10.405, 10.043, 21.936], [1.064, 9.977, 17.818], [3.852, 1.177, 20.051], [5.153, 10.043, 21.94], [6.629, 6.542, 23.321], [2.67, 1.296, 23.704], [5.482, 8.292, 23.753], [5.174, 4.74, 17.251], [9.292, 1.294, 22.22], [6.54, 8.388, 19.596], [2.627, 3.048, 21.744], [7.88, 6.547, 21.735], [7.981, 2.979, 19.536], [4.041, 3.003, 18.129], [2.67, 8.295, 23.701], [4.041, 8.293, 22.23], [5.154, 8.206, 13.387], [7.731, 3.098, 16.128], [5.482, 4.793, 23.753], [7.921, 8.294, 23.689], [3.783, 5.329, 13.32], [2.478, 9.986, 19.546], [10.177, 8.365, 18.272], [0.228, 8.292, 23.75], [5.153, 3.043, 21.94], [7.525, 1.158, 16.049], [6.629, 10.042, 23.322], [9.293, 8.293, 22.219], [8.628, 4.815, 20.058], [6.556, 3.175, 18.079], [3.616, 6.267, 18.024], [5.154, 6.542, 21.938], [4.04, 4.793, 22.231], [2.627, 10.049, 21.746], [1.628, 6.93, 14.204], [1.272, 7.998, 19.417], [4.97, 8.042, 18.023], [1.294, 1.844, 16.823], [3.193, 2.395, 12.395], [4.683, 7.906, 11.39], [4.023, 10.463, 12.859], [5.252, 1.639, 18.757], [1.416, 4.633, 19.252], [7.178, 5.118, 16.537], [1.799, 6.036, 11.817], [4.335, 3.298, 13.901], [8.204, 6.74, 15.702], [4.894, 10.07, 15.305], [7.753, 1.286, 12.781], [6.547, 10.214, 16.293], [1.106, 9.65, 14.976], [3.579, 9.996, 17.891], [6.875, 8.4, 16.479], [8.841, 6.868, 17.981], [9.277, 0.815, 11.832], [6.064, 6.015, 18.646], [8.491, 2.458, 14.046]]}, "structure_after_r2SCAN": {"cell_angstrom": [10.5, 10.5, 29.0], "elements": "O O O O O O Si O Si Si Si O O O O O Si Si Si O O O O O O Si Si Si O O O Si O O O O Si O O O O Si O O O O Si Si O O Si Si O O Si O O O O O Si Si Si Si O O O Si O O O Si O O Hf O O Hf O Hf O O O Hf O Hf O O O O Hf O Hf Hf Hf Hf O O O O O O Hf O O O Hf O Hf O O O O Hf O O Hf Hf O O O Hf O O Hf O Hf O O O Hf Hf O O O Hf Hf O O O O Hf O O O Ce O O Ga O Ga O O Ce Ce Ce O Ga Ga O O O O O O O", "tags": "1011100110110100010100100110001000010111100100001000111100111110010101012111221222212211122121112112112221111211222212122112211221112212211122211111111111111111111111", "positions_angstrom": [[7.762, 2.477, 10.01], [5.072, 6.774, 6.545], [5.465, 3.905, 10.045], [7.658, 4.653, 11.4], [5.728, 3.378, 15.268], [7.881, 7.636, 6.208], [1.552, 8.604, 6.55], [6.722, 10.439, 13.311], [4.339, 5.115, 9.796], [4.148, 9.952, 6.382], [8.891, 7.829, 12.096], [5.085, 6.391, 10.409], [2.979, 3.093, 6.452], [0.002, 7.762, 15.996], [3.766, 5.393, 8.274], [9.77, 1.144, 8.639], [4.413, 2.364, 6.683], [5.254, 9.863, 13.575], [8.202, 1.289, 9.043], [3.018, 4.709, 10.638], [1.189, 4.68, 8.034], [5.832, 3.13, 6.375], [1.443, 0.407, 12.138], [2.469, 7.542, 7.414], [9.342, 5.638, 5.486], [0.043, 10.292, 11.566], [2.969, 0.862, 11.874], [9.357, 4.074, 5.933], [6.7, 7.83, 8.399], [0.802, 9.751, 7.414], [1.113, 6.609, 9.9], [0.252, 5.694, 8.895], [4.373, 0.968, 5.835], [9.897, 6.681, 7.894], [2.63, 5.498, 5.951], [9.813, 4.742, 9.835], [3.447, 0.871, 8.836], [7.671, 10.288, 9.44], [0.449, 9.925, 10.03], [0.913, 3.238, 14.482], [10.128, 8.871, 12.254], [7.42, 2.819, 6.655], [1.883, 1.278, 8.653], [3.576, 0.583, 10.407], [0.444, 3.66, 5.845], [4.423, 2.023, 8.272], [1.805, 4.212, 6.577], [0.62, 0.262, 8.653], [9.039, 10.089, 17.845], [3.784, 10.035, 7.975], [9.432, 7.019, 6.354], [6.34, 7.835, 6.822], [5.611, 9.166, 10.482], [10.145, 4.024, 12.354], [6.988, 8.835, 9.714], [9.654, 6.392, 11.844], [8.34, 2.939, 5.247], [7.462, 1.465, 7.588], [4.997, 6.359, 15.628], [3.045, 7.662, 12.04], [2.079, 2.906, 15.586], [9.234, 4.921, 11.315], [1.256, 8.141, 15.044], [3.541, 6.37, 7.0], [8.438, 3.956, 7.331], [7.984, 8.069, 10.777], [2.795, 9.296, 5.677], [6.747, 3.396, 10.87], [5.598, 9.187, 6.257], [8.143, 7.62, 13.506], [0.24, 7.899, 5.811], [9.942, 3.584, 13.918], [7.896, 3.001, 21.432], [3.112, 4.133, 15.714], [2.457, 6.209, 19.338], [6.087, -0.009, 17.867], [7.895, 10.002, 21.433], [4.057, 1.248, 21.93], [1.357, 1.307, 19.4], [1.392, 6.497, 23.025], [7.939, 1.25, 23.39], [10.424, 6.499, 21.631], [10.423, 2.998, 21.633], [10.413, 1.196, 18.016], [2.686, 4.747, 23.401], [1.392, 2.997, 23.025], [9.127, 2.714, 17.501], [3.023, 1.695, 14.955], [9.192, 1.305, 19.742], [7.939, 4.749, 23.388], [6.646, 2.996, 23.019], [3.774, 8.272, 19.728], [9.309, 4.748, 21.917], [2.618, 3.047, 19.315], [2.638, 10.429, 15.922], [7.731, 6.594, 19.307], [0.246, 1.247, 23.446], [3.787, 4.695, 19.907], [9.077, 8.311, 19.783], [5.5, 1.246, 23.451], [6.665, 1.409, 19.777], [6.44, 2.519, 12.225], [1.392, 9.996, 23.026], [0.245, 4.748, 23.447], [2.646, 6.501, 21.444], [2.819, 8.237, 15.716], [3.787, 7.002, 14.226], [9.197, 4.625, 14.907], [7.592, 10.09, 19.342], [10.422, 9.997, 21.634], [1.09, 10.022, 17.507], [3.867, 1.127, 19.781], [5.17, 9.997, 21.638], [6.646, 6.496, 23.019], [2.687, 1.25, 23.402], [5.499, 8.246, 23.45], [5.074, 4.687, 16.928], [9.309, 1.248, 21.918], [6.569, 8.346, 19.313], [2.644, 3.002, 21.442], [7.897, 6.501, 21.432], [7.978, 2.947, 19.263], [4.074, 2.92, 17.89], [2.687, 8.25, 23.399], [4.059, 8.247, 21.928], [5.176, 8.244, 13.259], [7.78, 3.116, 15.927], [5.499, 4.747, 23.45], [7.938, 8.249, 23.387], [3.74, 5.289, 13.249], [2.488, 9.93, 19.276], [10.186, 8.379, 17.968], [0.245, 8.246, 23.447], [5.17, 2.997, 21.638], [7.441, 1.203, 15.722], [6.646, 9.996, 23.02], [9.31, 8.247, 21.917], [8.638, 4.779, 19.753], [6.561, 3.164, 17.817], [3.598, 6.224, 17.743], [5.171, 6.496, 21.636], [4.057, 4.747, 21.929], [2.644, 10.003, 21.443], [1.59, 6.927, 14.024], [1.303, 7.984, 19.076], [4.988, 7.977, 17.758], [1.423, 2.084, 16.829], [3.127, 2.428, 12.236], [4.679, 7.894, 11.292], [4.0, 10.552, 12.838], [5.269, 1.594, 18.53], [1.4, 4.577, 18.962], [7.133, 5.071, 16.269], [1.801, 5.966, 11.783], [4.412, 3.258, 13.648], [8.124, 6.73, 15.495], [4.865, 10.072, 15.176], [7.854, 1.286, 12.818], [6.572, 10.225, 16.082], [1.204, 9.732, 14.708], [3.612, 9.971, 17.644], [6.904, 8.427, 16.259], [8.871, 6.845, 17.691], [9.272, 0.783, 11.76], [6.065, 6.013, 18.337], [8.801, 2.408, 14.0]]}, "run_times": ["melt and quench of 2 cells with the learned potential PET-MAD, 64 runs (166 atoms): 2,570 to 5,156 s each on 4 vCPUs (AMD EPYC, Intel Xeon).", "r²SCAN relaxation, 128 runs (166 atoms): 388 to 4,850 s each on 16 vCPUs (AMD EPYC, Intel Xeon).", "HSE06 single point, 4 runs (166 atoms): 879 to 1,239 s each on 16 vCPUs (AMD EPYC, Intel Xeon)."]}